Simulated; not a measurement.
{"formula": "Na3Ho3TeS8", "space_group": "R-3m", "property": "effective masses", "method": {"name": "r²SCAN without spin–orbit coupling or phonons, as the bare bands' conductivity masses, averaged over each edge's carriers at 300 K", "program": "Our DFT code and BoltzTraP2 26.3.1", "known_error": "We have no test with 4f electrons in the core, and in our tests against HSE06 with spin–orbit coupling, r²SCAN's mean masses were 8% off for the electrons of 12 semiconductors and 13% off for the holes of nine, which were mostly too light."}, "notes": ["A carrier's mass is the harmonic mean over directions.", "The distance to the next band is the least at one k-point, among the states within 0.1 eV of the edge.", "Spin–orbit coupling on its heavy atoms can change the masses markedly.", "Real 4f levels, which are left out, can lie within the gap, and then take the place of a band edge.", "Coordinates of k are in the reciprocal axes of the conventional cell.", "The remaining notes are on the crystal's structure and ground state.", "Ho is calculated as trivalent, with its 4f electrons held in the core, so their moment and levels are left out. Its PAW file is pslibrary's, regenerated with an added f projector that was set by agreement with VASP.", "The gap in r²SCAN is usually too narrow, but the 4f levels that are left out, above all Pr's and Tb's, can really lie inside a wide gap, and make the real one narrower still.", "The ground state's values with spin–orbit coupling are our DFT code's without it, plus the changes that VASP finds in r²SCAN, since our DFT code can't add it with our PAW files that hold 4f electrons in the core."], "values": {"electron_mass_mₑ": 0.49, "electron_masses_by_direction_mₑ": {"in the ab plane": 0.39, "along c": 0.98}, "electron_density_of_states_mass_mₑ": 1.3, "effective_density_of_conduction_states_at_300_K_per_cm3": 3.7e+19, "conduction_bottom_at": "zone-boundary point k = (0, 0, 1.5)", "distance_to_the_next_conduction_band_eV": 0.63, "hole_mass_mₑ": 1.0, "hole_masses_by_direction_mₑ": {"in the ab plane": 0.76, "along c": 4.2}, "hole_density_of_states_mass_mₑ": 5.2, "effective_density_of_valence_states_at_300_K_per_cm3": 3e+20, "valence_top_at": "near k = (0.2, 0.4, 1)", "distance_to_the_next_valence_band_eV": 0.71}, "structure": {"cell": {"a": 7.87, "c": 19.927}, "sites": [["Na", "9d", 0.5, 0, 0.5], ["Ho", "9e", 0.5, 0, 0], ["Te", "3a", 0, 0, 0], ["S", "6c", 0, 0, 0.2581], ["S", "18h", 0.1631, 0.8369, 0.0744]], "relaxed_in": "r²SCAN", "starting_structure": "a calculated one from the Alexandria database"}, "ground_state": {"method": "r²SCAN", "program": "our DFT code", "energy_above_hull_meV_per_atom": 18, "magnetic_order_without_4f_moments": "none"}, "run_times": {"this_property": ["Our DFT code, r²SCAN single point with band energies (15 atoms, 3×3×3 k-mesh, bands at 28 k-points): 10 s on 4 vCPUs (AMD EPYC).", "Our DFT code, r²SCAN single point with band energies, 4 runs (15 atoms, 3×3×3 k-mesh): from 12 s (bands at 320 k-points) to 24 s (bands at 255 k-points) on 16 vCPUs, summing to 76 s.", "BoltzTraP2, band interpolation and Boltzmann transport (15 atoms, 4 bands, 422 irreducible k-points): 5 s on 4 vCPUs (AMD EPYC).", "Together these used 21 vCPU-minutes."]}}